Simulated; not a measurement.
{"title": "Hydrogen transfer between ligands, on amorphous SiO₂ with 4.1 OH per nm²: first SiH(NMe₂)₃ binds at O–H and loses NMe₂ as HNMe₂; and in this step one grafted NMe₂ takes a hydrogen from another and leaves as HNMe₂", "sort": "hydrogen transfer between ligands", "process": "Steps of this sort occur in a precursor's thermal decomposition, as in chemical vapour deposition. These molecules and this surface are one of many combinations that were calculated for comparison, and need not be a working process.", "equation": "O–SiH(NMe₂)₂* → O–SiH(NMeCH₂)* + HNMe₂", "notation": "A star marks what is bound to the surface. The atoms before a grafted atom count the surface's hydrogens that its ligands have taken, and it may be bonded to more. NMe₂ is dimethylamido.", "surface": "amorphous SiO₂ with 4.1 OH per nm², carrying the product of O–H* + SiH(NMe₂)₃ → O–SiH(NMe₂)₂* + HNMe₂. Its Si atom is bonded to one O of the face's own", "molecules": ["SiH(NMe₂)₃, tris(dimethylamino)silane (3DMAS)", "HNMe₂, dimethylamine"], "series": [{"series": "on several surfaces: first SiH(NMe₂)₃ binds at X–H and loses NMe₂ as HNMe₂; and in this step one grafted NMe₂ takes a hydrogen from another and leaves as HNMe₂", "what_changes": "the surface", "here": "amorphous SiO₂ with 4.1 OH per nm²"}], "method": {"slab": "The slab was cut from a glass that the learned potential PET-MAD-S 1.6 quenched from the melt, and that r²SCAN+rVV10 relaxed to zero stress. Its lower part is held, and the cut bonds there are capped with H or OH. That potential chose which silanols to condense, and annealed the top, and r²SCAN+rVV10 then chose among several forms. This is one patch of 1.5 nm² of one glass, whose sites differ from each other and from other patches'. It has strained small rings, and hollows about 5 Å deep. For this record DFT relaxed all but the 34 held atoms of the slab's 120 (Si₃₀C₄H₂₄N₂O₆₀), in a periodic cell of 12.05 by 12.04 Å at 91° (1.45 nm²) that is 27.5 Å high.", "dft": "Plane-wave PAW DFT in our DFT code, with a cutoff of 540 eV (around which the plane waves fade out), the Γ point alone, Gaussian smearing of 0.01 eV and a dipole correction. Each gas is one molecule in a box, at the same cutoff. Structures were converged on r²SCAN+rVV10's own forces, to 0.03 eV/Å unless a doubt says otherwise, by our optimiser, in which a learned potential only chooses the next point. Each energy is then a single point with a search for lower electronic states, magnetic ones included. The values in HSE06-D3(BJ), rev-vdW-DF2, RPBE and ωB97M-V are such single points on r²SCAN+rVV10's structures, and not those methods' own minima or saddles. RPBE has no dispersion term, so can put a state that dispersion binds, as it does a large adsorbed molecule, far too high.", "search": "Paths were searched with the potential PET-MAD (PET-MAD-S 1.6, learned from r²SCAN without spin), with D3(BJ) added. From 4 choices of reacting atoms it relaxed 224 poses with the bonds half made, tried to climb from 37 of them to saddles, and drove the bonds from 20 other starts, and found 45 paths, repeats included. A second learned potential made 166 further searches for saddles. 10 of the lowest paths were then tried in DFT. The record gives one that runs downhill from the gas if there is one, and otherwise the lowest, preferring those without side reactions. Each saddle has a negative curvature in DFT, and was followed down on both sides. A lower path, or another reaction altogether, may exist.", "clusters": "A value “on a cluster” is the slab's in ωB97M-V, plus the named method's less ωB97M-V's on C4H18N2O2Si2, which is cut from each structure around the reacting atoms, with H on its 4 cut bonds. A gas is its own cluster. Those runs are our DFT code's, all-electron and scalar-relativistic, with the functionals in x2c-TZVPPall with added diffuse functions, and with no counterpoise correction. CCSD(T) is on restricted Hartree–Fock orbitals, with a frozen core and frozen natural orbitals, in x2c-TZVPPall, and MP2 adds the step to x2c-QZVPPall with diffuse functions, without extrapolating. Whatever the cluster leaves out, such as most of a molecule's binding by dispersion, stays the hybrid's. As a test of the cut, the change from r²SCAN+rVV10 to ωB97M-V in the barrier differs by 0.01 eV between cluster and slab, or 0% of that value.", "zero_point_terms": "They are harmonic, from the vibrations of 19 atoms at and around the reacting bonds, with all the others held. Each is for r²SCAN+rVV10's own states, and needn't suit a method whose value is between others.", "warnings": "The optimiser's points go through the program's interface for dynamics, which can warn of a trajectory's energy whenever the search jumps to an unrelated structure. A real change of electronic state at a given structure shows against its single point, and is then listed as a doubt."}, "known_errors": ["This sort of step hasn't been checked against measurements. Where 17 of our saddles' energies from the gas were set against experiments, mostly for small molecules on silicon and metals, r²SCAN+rVV10 was off by 0.38 eV on average (70% of their mean size), and too low in 16. On the same structures the error was 0.30 eV (55%) in rev-vdW-DF2, 0.28 eV (51%) in RPBE.", "In 97 random steps of this kind, searched with one potential, a second search with twice the tries found a path more than 0.1 eV lower, or one with no barrier, in 16, where barriers averaged 0.9 eV. Three slower ones hadn't ended, and neither search can find a mechanism that wasn't among its routes.", "On our structures, mostly of non-metals, VASP's single points repeated 133 of r²SCAN+rVV10's barriers to 0.008 eV on average (1% of their mean size), and 159 reaction energies to 0.012 eV (1%). A finer k-mesh moved such values by under 0.01 eV on average (under 1%), and by 0.17 eV at most.", "Energies are electronic ones, extrapolated to no smearing, with no zero-point, thermal or entropy terms and no spin–orbit coupling. They hold for this slab and coverage, and the slab's size wasn't varied for this case."], "reacting_bonds": {"site_and_mechanism": "from a CH₃ bonded to one N", "bonds_to_form": ["H107–N113", "Si101–C103"], "bonds_to_break": ["C103–H107"], "bonds_free_to_break_or_stay": ["Si101–N113"]}, "outcome": "One saddle was found on the path. The path's largest rise is from the surface before the step to the products apart.", "values": [{"quantity": "barrier", "definition": "The energy of the saddle less that of the surface before the step. The path itself starts 0.06 eV above the latter, and no barrier between those two was calculated.", "eV": {"r²SCAN+rVV10": 2.54, "CCSD(T) on a cluster": 2.71, "HSE06-D3(BJ)": 2.57, "rev-vdW-DF2": 2.43, "RPBE": 2.35, "ωB97M-V": 2.66}, "agreement": "The slab's 4 methods with dispersion span 0.23 eV, or 9% of r²SCAN+rVV10's value.", "zero_point_term_to_add_eV": {"r²SCAN+rVV10": -0.14}}, {"quantity": "reverse barrier, with further reactions", "definition": "The energy of the saddle less that of the path's end. It isn't that of the equation as written, since other bonds have changed too (in the path's end, H100–N104 formed).", "eV": {"r²SCAN+rVV10": 1.1, "CCSD(T) on a cluster": 1.18, "HSE06-D3(BJ)": 1.07, "rev-vdW-DF2": 1.03, "RPBE": 0.88, "ωB97M-V": 1.17}, "agreement": "The slab's 4 methods with dispersion span 0.14 eV, or 13% of r²SCAN+rVV10's value.", "zero_point_term_to_add_eV": {"r²SCAN+rVV10": -0.22}}, {"quantity": "largest rise", "definition": "Each method's own largest rise from one state to a later one, between the reactants and the products, among the states that it calculated. In r²SCAN+rVV10 it's from the surface before the step to the products apart.", "eV": {"r²SCAN+rVV10": 2.9, "CCSD(T) on a cluster": 2.97, "HSE06-D3(BJ)": 2.91, "rev-vdW-DF2": 2.77, "RPBE": 2.35, "ωB97M-V": 2.93}, "agreement": "The slab's 4 methods with dispersion span 0.16 eV, or 6% of r²SCAN+rVV10's value.", "zero_point_term_to_add_eV": {"r²SCAN+rVV10": -0.09}}, {"quantity": "reaction energy", "definition": "The energy of the products apart less that of the surface before the step. It's negative where the step releases energy. The surface after was relaxed from this path's end, and may not be in its lowest form.", "eV": {"r²SCAN+rVV10": 2.9, "CCSD(T) on a cluster": 2.97, "HSE06-D3(BJ)": 2.91, "rev-vdW-DF2": 2.77, "RPBE": 2.11, "ωB97M-V": 2.93}, "agreement": "The slab's 4 methods with dispersion agree on the sign, and span 0.16 eV, or 6% of r²SCAN+rVV10's value. RPBE, without dispersion, has the same sign as r²SCAN+rVV10.", "zero_point_term_to_add_eV": {"r²SCAN+rVV10": -0.09}}, {"quantity": "reaction energy to the lowest product found", "definition": "The same equation's energy, to the lowest product of a separate search over sites and conformers, which a learned potential proposed and DFT relaxed. No path to that product was calculated. This case's series take this value. Its route or site, before it relaxed: from a CH₃ bonded to one N. In it Si101 is bonded to H102, O92, N113 and C112; C112 is bonded to H115, H116, N113 and Si101.", "eV": {"r²SCAN+rVV10": 2.69, "HSE06-D3(BJ)": 2.68, "rev-vdW-DF2": 2.54, "RPBE": 1.81, "ωB97M-V": 2.75}, "agreement": "The slab's 4 methods with dispersion agree on the sign, and span 0.21 eV, or 8% of r²SCAN+rVV10's value. RPBE, without dispersion, has the same sign as r²SCAN+rVV10."}, {"quantity": "reaction energy before anything leaves, with further reactions", "definition": "The energy of the path's end less that of the surface before the step. It isn't that of the equation as written, since other bonds have changed too (in the path's end, H100–N104 formed).", "eV": {"r²SCAN+rVV10": 1.44, "CCSD(T) on a cluster": 1.52, "HSE06-D3(BJ)": 1.5, "rev-vdW-DF2": 1.4, "RPBE": 1.47, "ωB97M-V": 1.49}, "agreement": "The slab's 4 methods with dispersion agree on the sign, and span 0.10 eV, or 7% of r²SCAN+rVV10's value. RPBE, without dispersion, has the same sign as r²SCAN+rVV10.", "zero_point_term_to_add_eV": {"r²SCAN+rVV10": 0.08}}, {"quantity": "desorption energy of what leaves, with further reactions", "definition": "The energy of the products apart less that of the path's end. It includes the surface's relaxation afterwards, and no barrier to it was searched for. It isn't that of the equation as written, since other bonds have changed too (in the path's end, H100–N104 formed).", "eV": {"r²SCAN+rVV10": 1.46, "CCSD(T) on a cluster": 1.44, "HSE06-D3(BJ)": 1.41, "rev-vdW-DF2": 1.37, "RPBE": 0.63, "ωB97M-V": 1.44}, "agreement": "The slab's 4 methods with dispersion agree on the sign, and span 0.09 eV, or 6% of r²SCAN+rVV10's value. RPBE, without dispersion, has the same sign as r²SCAN+rVV10.", "zero_point_term_to_add_eV": {"r²SCAN+rVV10": -0.17}}], "rate_constants": {"about": "log₁₀ of rates in s⁻¹ over one saddle at one site, by harmonic transition-state theory. Each takes its method's energies, and r²SCAN+rVV10's quantum vibrations of the atoms that the zero-point terms cover, with those under 50 cm⁻¹ raised to that. The spread is that of the methods with dispersion. It isn't the whole error, since tunnelling, other paths, anharmonic motion and the other atoms' entropy are left out. None is given where a barrier is too low for the theory, or from a molecule that the method binds by under 3kT. They haven't been checked against measurements, and aren't rates of growth or etching.", "tables": [{"of": "From the surface before the step over the saddle. The products lie above this saddle, so the whole step can be far slower.", "rates": [{"celsius": 100, "log10_per_second": {"r²SCAN+rVV10": -19.4, "CCSD(T) on a cluster": -21.7, "HSE06-D3(BJ)": -19.8, "rev-vdW-DF2": -17.9, "RPBE": -16.9, "ωB97M-V": -21.1}, "spread_in_decades": 3.8}, {"celsius": 200, "log10_per_second": {"r²SCAN+rVV10": -12.5, "CCSD(T) on a cluster": -14.3, "HSE06-D3(BJ)": -12.8, "rev-vdW-DF2": -11.3, "RPBE": -10.5, "ωB97M-V": -13.8}, "spread_in_decades": 3.0}, {"celsius": 300, "log10_per_second": {"r²SCAN+rVV10": -8.0, "CCSD(T) on a cluster": -9.5, "HSE06-D3(BJ)": -8.2, "rev-vdW-DF2": -7.0, "RPBE": -6.4, "ωB97M-V": -9.1}, "spread_in_decades": 2.5}, {"celsius": 400, "log10_per_second": {"r²SCAN+rVV10": -4.8, "CCSD(T) on a cluster": -6.1, "HSE06-D3(BJ)": -5.0, "rev-vdW-DF2": -4.0, "RPBE": -3.4, "ωB97M-V": -5.7}, "spread_in_decades": 2.1}]}]}, "states": {"about": "All of these are r²SCAN+rVV10's, unless a key names another method. An atom's number is its place in the cell, and a bonded neighbour is any atom within about 1.3 times the sum of the covalent radii, which at a saddle can be a mere contact. Energies count from the surface before the step, with any arriving gas far away. An imaginary wavenumber is from DFT's curvature along a direction that the optimiser's model gave, so its size is a lower limit. Stiff vibrations are the harmonic ones above 1300 cm⁻¹, of the atoms around the reacting bonds alone. A slab's gap and edges are those of the whole thin slab at its k-points, surface states and underside included, so they aren't the material's own. Where a molecule has no bound empty level, its LUMO is a state of its box. The dipole is the whole cell's, and is positive where its positive end is on top.", "in_order": [{"state": "the surface before the step", "is": "a minimum", "energy_eV": 0.0, "lengths_Å": {"H107–N113": 3.61, "Si101–C103": 2.74, "C103–H107": 1.09, "Si101–N113": 1.76}, "bonded_neighbours_Å": {"Si101": "H102 1.48, O92 1.64, N104 1.69, N113 1.76", "C103": "H107 1.09, H108 1.09, H106 1.10, N104 1.45", "H107": "C103 1.09", "N113": "C112 1.47, C114 1.47, Si101 1.76"}, "bader_charges_e": {"Si101": 3.15, "C103": 0.39, "H107": 0.01, "N113": -1.48}, "gap_eV": {"r²SCAN+rVV10": 4.01, "HSE06-D3(BJ)": 4.9}, "band_edges_from_the_vacuum_eV": {"r²SCAN+rVV10": {"highest_filled": -5.52, "lowest_empty": -1.51}, "HSE06-D3(BJ)": {"highest_filled": -6.19, "lowest_empty": -1.29}}, "dipole_e_Å": -0.18}, {"state": "the path's start", "is": "a minimum", "energy_eV": 0.06, "lengths_Å": {"H107–N113": 3.12, "Si101–C103": 2.72, "C103–H107": 1.09, "Si101–N113": 1.69}}, {"state": "the saddle", "is": "a saddle", "energy_eV": 2.54, "lengths_Å": {"H107–N113": 1.15, "Si101–C103": 2.24, "C103–H107": 1.71, "Si101–N113": 1.84}, "angles_deg": {"C103–H107–N113": 136, "Si101–N113–H107": 80, "H107–C103–Si101": 59, "N113–Si101–C103": 81}, "imaginary_wavenumber_per_cm": 770, "bonded_neighbours_Å": {"Si101": "H102 1.47, O92 1.65, N104 1.70, N113 1.84, C103 2.24", "C103": "H108 1.09, H106 1.10, N104 1.51, Si101 2.24", "H107": "N113 1.15", "N113": "H107 1.15, C114 1.47, C112 1.47, Si101 1.84"}, "bader_charges_e": {"Si101": 3.12, "C103": -0.14, "H107": 0.43, "N113": -1.42}, "gap_eV": {"r²SCAN+rVV10": 3.12, "HSE06-D3(BJ)": 3.88}, "dipole_e_Å": -0.12}, {"state": "the path's end", "is": "a minimum", "energy_eV": 1.44, "lengths_Å": {"H107–N113": 1.02, "Si101–C103": 1.83, "C103–H107": 3.11, "Si101–N113": 1.98}, "bonded_neighbours_Å": {"Si101": "H102 1.47, O92 1.64, C103 1.83, N104 1.87, N113 1.98", "C103": "H108 1.09, H106 1.09, N104 1.52, Si101 1.83", "H107": "N113 1.02", "N113": "H107 1.02, C112 1.48, C114 1.49, Si101 1.98"}, "bader_charges_e": {"Si101": 3.07, "C103": -0.45, "H107": 0.38, "N113": -1.22}, "gap_eV": {"r²SCAN+rVV10": 5.14, "HSE06-D3(BJ)": 5.8}, "dipole_e_Å": 0.6, "other_bonds_since_the_reactants": "H100–N104 formed, and O99–H100 parted"}, {"state": "the surface after the step", "is": "a minimum", "lengths_Å": {"Si101–C103": 1.81}, "stiff_vibrations_per_cm": [1447, 2291, 2733, 3071, 3158], "bonded_neighbours_Å": {"Si101": "H102 1.47, O92 1.63, N104 1.73, C103 1.81", "C103": "H108 1.09, H106 1.09, N104 1.54, Si101 1.81"}, "bader_charges_e": {"Si101": 2.98, "C103": -0.45}, "gap_eV": {"r²SCAN+rVV10": 4.55, "HSE06-D3(BJ)": 5.43}, "band_edges_from_the_vacuum_eV": {"r²SCAN+rVV10": {"highest_filled": -6.39, "lowest_empty": -1.84}, "HSE06-D3(BJ)": {"highest_filled": -7.05, "lowest_empty": -1.62}}, "dipole_e_Å": -0.45}, {"state": "the leaving gas", "is": "a molecule of C₂H₇N", "lengths_Å": {"H107–N113": 1.01}, "bonded_neighbours_Å": {"H107": "N113 1.01", "N113": "H107 1.01, C112 1.45, C114 1.45"}, "bader_charges_e": {"H107": 0.34, "N113": -1.03}, "homo_lumo_gap_eV": {"r²SCAN+rVV10": 5.15, "HSE06-D3(BJ)": 5.61}}]}, "structures": {"about": "Positions in Å of the reacting groups and the atoms that hold them, with the vacuum along +z. The slab is periodic in its plane, so two bonded atoms may be printed a cell apart. The minima and saddles are r²SCAN+rVV10's.", "the path's start": "O92 11.23 0.96 15.77; Si101 11.51 1.90 17.09; H102 10.26 2.54 17.53; C103 13.26 3.90 17.64; N104 12.63 3.14 16.55; H106 14.10 3.35 18.09; H107 12.53 4.12 18.43; H108 13.64 4.85 17.26; C112 13.43 0.38 18.31; N113 12.13 1.02 18.39; C114 11.29 0.47 19.44; H115 14.03 0.82 17.51; H116 13.34 -0.70 18.09; H117 13.98 0.49 19.25; H118 11.76 0.60 20.42; H119 10.33 0.99 19.46; H120 11.09 -0.60 19.29", "the saddle": "O92 11.23 0.88 15.77; Si101 11.57 1.94 16.99; H102 10.30 2.34 17.61; C103 12.89 3.45 17.98; N104 12.56 3.23 16.52; H106 13.98 3.38 18.11; H107 12.79 1.84 18.58; H108 12.55 4.43 18.32; C112 13.54 0.02 17.54; N113 12.47 0.82 18.15; C114 11.61 0.06 19.07; H115 14.20 0.67 16.97; H116 13.12 -0.73 16.87; H117 14.12 -0.47 18.32; H118 12.23 -0.45 19.81; H119 10.93 0.74 19.57; H120 11.04 -0.69 18.51", "the path's end": "O92 11.10 0.73 15.82; Si101 11.06 1.80 17.06; H102 9.88 2.67 17.23; C103 12.61 2.46 17.78; N104 12.29 3.08 16.44; H106 13.54 1.89 17.73; H107 10.36 0.86 19.19; H108 12.63 3.17 18.60; C112 11.22 -0.79 18.36; N113 10.35 0.41 18.28; C114 8.95 0.04 17.97; H115 12.24 -0.48 18.60; H116 11.23 -1.28 17.38; H117 10.85 -1.48 19.11; H118 8.55 -0.60 18.75; H119 8.35 0.94 17.86; H120 8.93 -0.51 17.02"}, "notes_on_the_results": {"doubts": ["By the path's end, H100–N104 formed, and O99–H100 parted too. The equation doesn't show that, and the energies include it."]}, "run_times": ["search for the lowest product with the learned potential PET-MAD and D3(BJ), 2 runs (120 to 130 atoms): 663 to 811 s each on 16 vCPUs (AMD EPYC).", "first guesses at the step's saddles with the learned potential PET-MAD and D3(BJ), 2 runs (120 to 130 atoms): 393 to 527 s each on 16 vCPUs (AMD EPYC, Intel Xeon).", "relaxations with a learned potential, and not DFT, 2 runs (110 to 120 atoms): 18 to 52 s each on one shared H100.", "checks of the proposed structures with the learned potential PET-MAD and D3(BJ), 3 runs (120 to 130 atoms): 64 to 169 s each on 8 vCPUs (AMD EPYC, Intel Xeon).", "r²SCAN+rVV10 relaxation in our DFT code, with the learned potential PET-MAD choosing the steps, 11 runs (101 to 120 atoms): 38 to 174 s each on 16 vCPUs (AMD EPYC, Intel Xeon).", "r²SCAN+rVV10 single point in our DFT code, with a search for lower electronic states, 14 runs (101 to 120 atoms): 40 to 143 s each on 16 vCPUs (AMD EPYC, Intel Xeon).", "r²SCAN+rVV10 relaxation of a molecule in our DFT code, with the learned potential PET-MAD choosing the steps, 3 runs (10 to 29 atoms): 26 to 65 s each on 8 vCPUs (AMD EPYC, Intel Xeon).", "r²SCAN+rVV10 single point of a molecule in our DFT code, with a search for lower electronic states, 3 runs (10 to 29 atoms): 25 to 56 s each on 8 vCPUs (AMD EPYC, Intel Xeon).", "search for the step's paths with the learned potential PET-MAD and D3(BJ) (120 atoms): 6,565 s on 16 vCPUs (Intel Xeon).", "searches for saddles and their ends with a learned potential, and not DFT, 3 runs (120 atoms): 39 to 127 s each on one shared H100.", "turning groups about their bonds, with no energies: 4 s on 4 vCPUs (Intel Xeon).", "r²SCAN+rVV10 search for saddles and their ends in our DFT code, with the learned potential PET-MAD choosing the steps, 2 runs (120 atoms): 641 to 4,045 s each on 16 vCPUs (AMD EPYC, Intel Xeon).", "rev-vdW-DF2 single point in our DFT code, with a search for lower electronic states, 2 runs (110 to 120 atoms): 50 to 54 s each on 16 vCPUs (AMD EPYC, Intel Xeon).", "RPBE single point in our DFT code, with a search for lower electronic states, 2 runs (110 to 120 atoms): 24 to 37 s each on 16 vCPUs (AMD EPYC).", "HSE06-D3(BJ) single point in our DFT code, with a search for lower electronic states (110 atoms): 26 s on one H100.", "ωB97M-V single point in our DFT code, with a search for lower electronic states (110 atoms): 25 s on one H100.", "rev-vdW-DF2 single point of a molecule in our DFT code, with a search for lower electronic states (10 atoms): 51 s on 8 vCPUs (Intel Xeon).", "RPBE single point of a molecule in our DFT code, with a search for lower electronic states (10 atoms): 30 s on 8 vCPUs (Intel Xeon).", "HSE06-D3(BJ) single point of a molecule in our DFT code, with a search for lower electronic states (10 atoms): 68 s on 8 vCPUs (Intel Xeon).", "ωB97M-V single point of a molecule in our DFT code, with a search for lower electronic states (10 atoms): 164 s on 8 vCPUs (Intel Xeon).", "HSE06-D3(BJ) single point in our DFT code, with a search for lower electronic states (120 atoms): 15 s on one H200.", "ωB97M-V single point in our DFT code, with a search for lower electronic states (120 atoms): 30 s on one H200.", "rev-vdW-DF2 single points on 3 structures in our DFT code, with a search for lower electronic states (120 atoms): 429 s on 16 vCPUs (Intel Xeon).", "RPBE single points on 3 structures in our DFT code, with a search for lower electronic states (120 atoms): 130 s on 16 vCPUs (AMD EPYC).", "HSE06-D3(BJ) single points on 3 structures in our DFT code, with a search for lower electronic states (120 atoms): 61 s on one H100.", "ωB97M-V single points on 3 structures in our DFT code, with a search for lower electronic states (120 atoms): 113 s on one H100.", "r²SCAN+rVV10 force constants by finite differences in our DFT code, 4 runs (110 to 120 atoms): 446 to 2,069 s each on 16 vCPUs (AMD EPYC, Intel Xeon).", "r²SCAN+rVV10 force constants by finite differences in our DFT code (10 atoms): 605 s on 8 vCPUs (Intel Xeon).", "single points of a molecule or a capped cluster in HSE06-D3(BJ), ωB97M-V, r²SCAN+rVV10, in a triple-zeta basis, in our DFT code, 5 runs (10 to 28 atoms): 13 to 56 s each on 8 vCPUs (Intel Xeon).", "CCSD(T) of a molecule or a capped cluster in a triple-zeta basis, with MP2 in a quadruple-zeta one, in our DFT code, 3 runs (28 atoms): 121 to 397 s each on 32 vCPUs (AMD EPYC, Intel Xeon).", "CCSD(T) of a molecule or a capped cluster in a triple-zeta basis, with MP2 in a quadruple-zeta one, in our DFT code (18 atoms): 141 s on 16 vCPUs (AMD EPYC).", "CCSD(T) of a molecule or a capped cluster in a triple-zeta basis, with MP2 in a quadruple-zeta one, in our DFT code (10 atoms): 32 s on 8 vCPUs (Intel Xeon)."]}